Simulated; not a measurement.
{"formula": "Sc5Co4In", "space_group": "P4/mmm", "property": "Bader charges", "method": {"name": "r²SCAN, with Bader's analysis of the density", "program": "our DFT code", "known_error": "In our tests on over 100 crystals, our DFT code's and VASP's mean charges of an element differed by 0.01 e in the median, and by about 0.3 e at most, in perchlorates, where our DFT code's match a calculation with all the electrons."}, "notes": ["Sites are numbered by element in the order of the structure's list, and are given only where an element's atoms differ by 0.05 e or more.", "A Bader charge is not an oxidation state: in a salt it's usually smaller, and in an alloy it also counts how the atoms share the space.", "Our own script averages the atoms' charges, and gives any maximum of the density on a bond between two like atoms of a non-metal or metalloid to those atoms.", "Electrons between the atoms, as in an electride, count as an atom's unless the density has a maximum there.", "The remaining notes are on the crystal's structure and ground state.", "r²SCAN puts the magnetic metals Cr, Fe and Co too low in energy beside many of their compounds, so one that has been made can seem unstable, most of all where that element is among its competing phases.", "r²SCAN can give a metal moments that are too large, or that the real one lacks, and can choose the wrong order."], "caution": "The crystal's structure or ground state is in some doubt; see the notes after the results.", "values": {"mean_charges_e": {"Sc": 1.42, "Co": -1.5, "In": -1.07}, "charges_of_unlike_sites_e": {"Sc1": 1.43, "Sc2": 1.44, "Sc3": 1.38, "Co1": -1.46, "Co2": -1.54}, "mean_basin_volumes_Å3": {"Sc": 11.3, "Co": 21.2, "In": 28.8}}, "structure": {"cell": {"a": 3.186, "c": 16.73}, "sites": [["Sc", "1a", 0, 0, 0], ["Sc", "2g", 0, 0, 0.186], ["Sc", "2g", 0, 0, 0.3705], ["Co", "2h", 0.5, 0.5, 0.0939], ["Co", "2h", 0.5, 0.5, 0.2844], ["In", "1d", 0.5, 0.5, 0.5]], "relaxed_in": "r²SCAN", "starting_structure": "a calculated one from the Alexandria database"}, "ground_state": {"method": "r²SCAN", "program": "our DFT code", "energy_above_hull_meV_per_atom": 4, "magnetic_order": "ferromagnetic", "kind_of_order_is_decided_in_this_method": false}, "notes_on_the_results": {"notes": ["The remaining notes are on the crystal's structure and ground state.", "The magnetic order is undecided, since the lowest states are too close to rank with confidence."]}, "run_times": {"this_property": ["Our DFT code, r²SCAN single point with Bader charges (10 atoms, 484 k-points, spin-polarised): 82 s on 4 vCPUs (AMD EPYC)."]}}